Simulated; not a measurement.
{"formula": "Ba3NpN4", "space_group": "Pmn2_1", "property": "altermagnetism and spin splitting", "method": {"name": "r²SCAN", "program": "dft", "known_error": "Its classing of a given order agreed with a second analysis for all 137 antiferromagnets in our tests, so it is as sure as the calculated order and structure."}, "notes": ["The values leave out spin–orbit coupling.", "The remaining notes are on the crystal's structure and ground state.", "A partly filled 5f shell has several states in r²SCAN, and a calculation can end in one that is up to 0.1 eV per atom above the lowest, with another gap and another ranking of the magnetic orders.", "The moments on neptunium are the spins alone, without the orbital moment, which opposes the spin and is usually as large or larger. The real moments on neptunium, and their order, may be quite different, or they may vanish.", "r²SCAN puts the filled 5f levels of neptunium too high and the empty ones too low, so the real gap may be much wider than r²SCAN's.", "With spin–orbit coupling a gap in r²SCAN is usually too narrow, so it needn't be nearer the real one than the gap without.", "r²SCAN can choose the wrong magnetic order, or give one to a crystal that really has none."], "structure": {"cell": {"a": 10.995, "b": 5.489, "c": 5.462}, "sites": [["Ba", "2a", 0, 0.243, 0], ["Ba", "4b", 0.2498, 0.7459, 0.0008], ["Np", "2a", 0, 0.7292, 0.5187], ["N", "2a", 0, 0.3449, 0.4955], ["N", "2a", 0, 0.7347, 0.9063], ["N", "4b", 0.1804, 0.753, 0.4995]], "relaxed_in": "r²SCAN", "starting_structure": "a calculated one from the Alexandria database"}, "values": {"is_altermagnet": false, "largest_spin_moment_within_a_sphere_μB": 1.01, "best_other_order_less_best_altermagnet_meV_per_magnetic_atom": -8.7}, "ground_state": {"method": "r²SCAN", "program": "dft", "energy_above_hull_meV_per_atom": 6, "magnetic_order": "antiferromagnetic"}, "notes_on_the_results": {"notes": ["In the calculated order, spins are opposed in all of the Np–Np pairs at 5.46 Å and in all at 5.49 Å. The real crystal's pattern can be another.", "It isn't an altermagnet, since a translation takes one spin's atoms to the other's, which makes the two spins' bands the same at every k-point. Of the orders that were searched, the best altermagnet lies 8.7 meV per Np higher. That compares the best order of each sort on the structure and k-points of the search's rougher runs, and so leaves out what each gains by relaxing."]}}